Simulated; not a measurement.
{"title": "HF breaking the last Si–O back bond of (*O)SiF₃, with a second HF as the proton's relay, on α-cristobalite SiO₂(101) with 4.9 NH₂ per nm² (after 2 HF)", "sort": "cleavage of the last back bond", "process": "chemical etching, by neutral molecules or atoms in a vacuum, with no ions, light or solvent", "equation": "(*O)SiF₃ + HF(g) + HF(g) → *OH + HF(g) + SiF₄(g)", "notation": "A star marks an atom that is bound to the rest of the solid, a dot a dangling bond, and (g) one molecule or atom in the gas.", "surface": "α-cristobalite SiO₂(101) with 4.9 NH₂ per nm². On the reacting Si atom, F took the place of NH₂. The surface had already been through (*O)₃SiF + HF(g) → (*O)₂SiF₂ + *OH. Then came (*O)₂SiF₂ + HF(g) → (*O)SiF₃ + *OH. Each earlier step gave the lowest such product that a search found, whatever its barrier.", "molecules": ["HF, hydrogen fluoride"], "series": [{"series": "A molecule breaks one of a surface atom's bonds (the etchant: HF; the surface: α-cristobalite SiO₂(101) with 4.9 NH₂ per nm²; the site: 1; the bond: to *O (a back bond); the atom's end groups: F₃; the atom's bonds to the solid: 1; the earlier steps: 2 × HF)", "what_changes": "the proton's relay", "here": "HF"}, {"series": "A molecule breaks one of a surface atom's bonds (the etchant: HF; the proton's relay: HF; the atom's end groups: F₃; the atom's bonds to the solid: 1; the earlier steps: 2 × HF; the kind of bond: one to the solid)", "what_changes": "the surface and its site", "here": "α-cristobalite SiO₂(101) with 4.9 NH₂ per nm²; site 1; (*O)SiF₃; bond to *O (a back bond)"}, {"series": "A molecule breaks one of a surface atom's bonds (the etchant: HF; the proton's relay: HF; the surface: α-cristobalite SiO₂(101) with 4.9 NH₂ per nm²; the site: 1; the atom's end groups at first: F; the kind of bond: one to the solid; the earlier steps' gas: HF)", "what_changes": "the number of earlier steps on that atom", "here": "2, (*O)SiF₃, bond to *O (a back bond)"}], "method": {"slab": "The slab was cut from the bulk crystal, with two sheets of tetrahedra. Its lowest layers are held at the bulk's places, and their cut bonds are capped with H. Its top was annealed with the learned potential PET-MAD-S 1.6, and r²SCAN+rVV10 then chose among several forms. For this record DFT relaxed all but the 40 held atoms of the slab's 122 (Si₃₂N₇H₂₄O₅₆F₃), in a periodic cell of 12.86 by 12.86 Å at 99° (1.63 nm²) that is 27.5 Å high. The cell's sides and the held atoms' places were set beforehand, with our DFT code, another plane-wave PAW code.", "dft": "Plane-wave PAW DFT in VASP 6.6.1, with a cutoff of 500 eV, the Γ point alone, Gaussian smearing of 0.01 eV and a dipole correction. Each gas is one molecule in a box, at the same cutoff. The PAW datasets are VASP's F_GW_new, H_GW, N_GW_new, O_GW_new and Si, whose projectors are applied in real space on slabs. Structures were converged on r²SCAN+rVV10's own forces, to 0.03 eV/Å unless a doubt says otherwise, by our optimiser, in which a learned potential only chooses the next point. Each energy is then a single point from a fresh start, with its total moment held at a whole number. Where a closed shell on a slab had orbitals that polarise easily, or a narrow gap, a start with opposed moments was tried too, and a triplet if that won, if the gap was narrow or, in r²SCAN+rVV10, if one atom had filled and empty levels close together. A molecule with a small gap was tried at other total moments. Other methods began from r²SCAN+rVV10's moments, and on a slab kept an open shell's total. The lowest state is given, and that search can miss a lower one. The values in HSE06-D3(BJ), rev-vdW-DF2 and RPBE are such single points on r²SCAN+rVV10's structures, and not those methods' own minima or saddles. RPBE has no dispersion term, so can put a state that dispersion binds, as it does a large adsorbed molecule, far too high. Short launches in RPBE start each run, seed its spins, and print the charges of r²SCAN+rVV10's orbitals, which they then hold still. Their energies and forces, of which VASP can warn, aren't used. HSE06's exact exchange is on VASP's coarser grid (PRECFOCK = Fast), which by an estimate puts about 1% of such cases off by 0.02 to 0.05 eV, or over 10% of a small value.", "search": "Paths were searched with the potential PET-MAD (PET-MAD-S 1.6, learned from r²SCAN without spin), with D3(BJ) added. From 1 choice of reacting atoms it relaxed 179 poses with the bonds half made, tried to climb from 28 of them to saddles, and drove the bonds from 16 other starts, and found 32 paths, repeats included. 4 of the lowest paths were then tried in DFT. The record gives one that runs downhill from the gas if there is one, and otherwise the lowest, preferring those without side reactions. Each saddle has a negative curvature in DFT, and was followed down on both sides. A lower path, or another reaction altogether, may exist. Any barrier between the gas and the path's start wasn't searched for in DFT. Beside those counts, a second search from 40 new starts, with another learned potential, offered DFT one further path. The lowest product was also sought by a second search, from new starts. Adsorbed forms were then sought again, by 350 relaxations on PET-MAD, this time also keeping those in which a proton passes to a base. Some began on the nearby NH₂ groups, which was only tried for hydrogen halides. DFT relaxed 3 of the new forms, which gave the adsorbed complex.", "clusters": "A value “on a cluster” is the slab's in HSE06-D3(BJ), plus the named method's less HSE06-D3(BJ)'s on H15F5N2O4Si5, which is cut from each structure around the reacting atoms, with H on its 8 cut bonds. A gas is its own cluster. Those runs are PySCF's, all-electron and scalar-relativistic (X2C), with density fitting and no counterpoise correction. The functionals are in x2c-TZVPPall with added diffuse functions, and the VV10 and rVV10 terms are evaluated on densities that were converged without them. Whatever the cluster leaves out, such as most of a molecule's binding by dispersion, stays the hybrid's. As a test of the cut, the change from r²SCAN+rVV10 to HSE06-D3(BJ) in the barrier differs by 0.04 eV between cluster and slab, or 2% of that value. In six steps of deposition, ωB97M-V's values on a cluster lay a mean 0.07 eV (6%) from its values on the whole slab in our DFT code, mostly binding more, and 0.19 eV (25%) for one adsorption.", "zero_point_terms": "They are harmonic, from the vibrations of 10 atoms at and around the reacting bonds, with all the others held. DFT's are from central differences of 0.03 Å, which soften the turning of an X–H, so that a free H₂'s or HF's reads up to about 200i cm⁻¹. "}, "known_errors": ["Where 17 saddles from the same search were set against experiments, mostly for small molecules on silicon and metals, r²SCAN+rVV10's energy from the gas was off by 0.38 eV on average (70% of their mean size), and too low in 16. Against seven measured activation energies of eliminations from silanes, halodisilanes and germanes in the gas, r²SCAN+rVV10 with zero-point terms was off by 0.18 eV on average (8%), and missed our mark on the changes between like reactions (0.28 eV off, or about 100% of their mean size). On those molecules ωB97M-V (7%) and CCSD(T) (5%) met our marks. The highest step of one atom's removal didn't predict the measured activation energies of eight whole etches of Si and SiO₂, and missed our mark. Three of those, all by halogens or their atoms, had a stage for which no path to a stable product was found, and the other five were off by 0.8 eV on average (about 80%). These checks, and any counts of repeated searches, are from calculations in our DFT code, another code. The quickest 26 of 28 steps that were searched afresh in both codes had the same sort of outcome, though in one a search found only a part of the path. Their r²SCAN+rVV10 barriers and other energies differed by a mean 0.018 eV (under 2%), and by at most 0.05 eV but for two reaction energies (0.13 and 0.28 eV), whose searches probably found different products. The other 2 weren't compared.", "In a random 44 steps with a whole barrier, a harder search from another seed moved that by a mean 0.04 eV (3%), and lowered no highest saddle by over 0.05 eV, but in two it found only a barrier 0.3 or 0.5 eV (5 or 48%) higher. Of eight with a partial or stray path, it lowered one by 1.05 eV (75% of those barriers' mean). Of 11 with no barrier, it gave a saddle in one. ", "Energies are electronic ones, extrapolated to no smearing, with no zero-point, thermal or entropy terms and no spin–orbit coupling. They hold for this slab and coverage, and the slab's size wasn't varied for this case.", "A lower adsorbed form may still lie nearby. ", "A surface that earlier steps prepared may not be in its lowest form. "], "doubts": ["Some of these results are doubtful; see the notes after them."], "reacting_bonds": {"mechanism_searched": "The reacting Si atom gains F, and the O atom from which it parts gains H. The proton goes by way of a second HF, which takes it and gives up one of its own.", "site_and_mechanism": "by a relay", "bonds_to_form": ["Si81–F123", "F125–H124", "O85–H126"], "bonds_to_break": ["F123–H124", "F125–H126", "Si81–O85"]}, "outcome": "Two saddles were found on the path.", "values": [{"quantity": "barrier", "definition": "The energy of saddle 1 less that of the adsorbed complex. It's the path's largest rise from a minimum to a later saddle. The path itself starts 0.84 eV above the latter, and no barrier between those two was calculated.", "eV": {"r²SCAN+rVV10": 1.82, "HSE06-D3(BJ)": 2.0, "rev-vdW-DF2": 1.87, "RPBE": 1.97, "ωB97M-V on a cluster": 1.91}}, {"quantity": "saddle's energy from the gas", "definition": "The energy of saddle 1 less that of the reactants apart. It's negative where the saddle lies below the gas's level.", "eV": {"r²SCAN+rVV10": 0.11, "HSE06-D3(BJ)": 0.53, "rev-vdW-DF2": 0.3, "RPBE": 1.28, "ωB97M-V on a cluster": 0.52}}, {"quantity": "reverse barrier", "definition": "The energy of saddle 1 less that of the path's end. It's the largest such rise on the way back from the path's end.", "eV": {"r²SCAN+rVV10": 1.17, "HSE06-D3(BJ)": 1.34, "rev-vdW-DF2": 1.21, "RPBE": 1.83, "ωB97M-V on a cluster": 1.4}}, {"quantity": "adsorption energy", "definition": "The energy of the adsorbed complex less that of the reactants apart. It's negative where the gas binds, and includes a proton's move to a base. Only places near the reacting sites were searched.", "eV": {"r²SCAN+rVV10": -1.71, "HSE06-D3(BJ)": -1.47, "rev-vdW-DF2": -1.57, "RPBE": -0.69, "ωB97M-V on a cluster": -1.4}}, {"quantity": "reaction energy", "definition": "The energy of the products apart less that of the reactants apart. It's negative where the step releases energy. The surface after was relaxed from this path's end, and may not be in its lowest form.", "eV": {"r²SCAN+rVV10": 0.11, "HSE06-D3(BJ)": 0.2, "rev-vdW-DF2": 0.09, "RPBE": -0.31, "ωB97M-V on a cluster": 0.17}}, {"quantity": "reaction energy to the lowest product found", "definition": "The same equation's energy, to the lowest product of a separate search over sites and conformers, which a learned potential proposed and DFT relaxed. No path to that product was calculated. This case's series take this value. Its route or site: by a relay. In it O85 is bonded to H126 and Si61; H126 is bonded to O85.", "eV": {"r²SCAN+rVV10": -0.06, "HSE06-D3(BJ)": 0.02, "rev-vdW-DF2": -0.08, "RPBE": -0.45}, "agreement": "The slab's 3 methods with dispersion lie on both sides of zero, and span 0.10 eV. RPBE, without dispersion, has the same sign as r²SCAN+rVV10."}, {"quantity": "reaction energy before anything leaves", "definition": "The energy of the path's end less that of the reactants apart.", "eV": {"r²SCAN+rVV10": -1.06, "HSE06-D3(BJ)": -0.82, "rev-vdW-DF2": -0.91, "RPBE": -0.54, "ωB97M-V on a cluster": -0.88}}, {"quantity": "desorption energy of what leaves", "definition": "The energy of the products apart less that of the path's end. It includes the surface's relaxation afterwards, and no barrier to it was searched for. In r²SCAN+rVV10 its surface after the step lies 0.17 eV above the lowest product found, so a better way to the gas may need up to that much less.", "eV": {"r²SCAN+rVV10": 1.17, "HSE06-D3(BJ)": 1.01, "rev-vdW-DF2": 1.0, "RPBE": 0.23, "ωB97M-V on a cluster": 1.06}}], "notes": ["In the adsorbed complex a proton is already shared or has passed to a base. That is the lowest state found before the highest saddle.", "Where two minima follow each other on the path, the saddle between them wasn't located. They can differ in conformation or in bonding."], "states": {"about": "All of these are r²SCAN+rVV10's, unless a key names another method. An atom's number is its place in the cell, and a bonded neighbour is any atom within about 1.3 times the sum of the covalent radii, which at a saddle can be a mere contact. Energies count from the surface before the step, with any arriving gas far away. An imaginary wavenumber is from DFT's curvature along a direction that the optimiser's model gave, so its size is roughly a lower limit. Stiff vibrations are the harmonic ones above 1300 cm⁻¹, of the atoms around the reacting bonds alone. A slab's gap and edges are those of the whole thin slab at its k-points, surface states and underside included, so they aren't the material's own. Where a molecule has no bound empty level, its LUMO is a state of its box. The dipole is the whole cell's, and is positive where its positive end is on top. Bader's charges are from VASP's smooth valence density, in basins that critic2 found, and in tests lay up to 0.23 e from those of our DFT code (about 6% of Si's, and 10% of H's). ", "in_order": [{"state": "the surface before the step", "is": "a minimum", "lengths_Å": {"Si81–O85": 1.58}, "bonded_neighbours_Å": {"Si81": "F121 1.57, F118 1.57, F119 1.58, O85 1.58", "O85": "Si81 1.58, Si61 1.64"}, "bader_charges_e": {"Si81": 3.27, "O85": -1.61}, "gap_eV": {"r²SCAN+rVV10": 5.47, "HSE06-D3(BJ)": 6.13}, "band_edges_from_the_vacuum_eV": {"r²SCAN+rVV10": {"highest_filled": -6.18, "lowest_empty": -0.7}, "HSE06-D3(BJ)": {"highest_filled": -6.97, "lowest_empty": -0.83}}, "dipole_e_Å": 1.01, "angles_deg": {"Si81–O85–Si61": 138}}, {"state": "the first arriving gas", "is": "a molecule of HF", "lengths_Å": {"F123–H124": 0.92}, "stiff_vibrations_per_cm": [4055], "bonded_neighbours_Å": {"F123": "H124 0.92", "H124": "F123 0.92"}, "bader_charges_e": {"F123": -0.77, "H124": 0.77}, "homo_lumo_gap_eV": {"r²SCAN+rVV10": 9.72, "HSE06-D3(BJ)": 10.73}}, {"state": "the second arriving gas", "is": "a molecule of HF", "lengths_Å": {"F125–H126": 0.92}, "stiff_vibrations_per_cm": [4055], "bonded_neighbours_Å": {"F125": "H126 0.92", "H126": "F125 0.92"}, "bader_charges_e": {"F125": -0.77, "H126": 0.77}, "homo_lumo_gap_eV": {"r²SCAN+rVV10": 9.72, "HSE06-D3(BJ)": 10.73}}, {"state": "the adsorbed complex", "is": "a minimum off the path, the lowest that was found before the step's heavy atoms react, which may lie at another site", "energy_eV": -1.71, "lengths_Å": {"F125–H124": 3.29, "F123–H124": 1.79, "F125–H126": 0.98, "H124–N100": 1.04, "F123–H102": 1.01}, "stiff_vibrations_per_cm": [2862, 3042], "bonded_neighbours_Å": {"N100": "H104 1.03, H108 1.04, H124 1.04, Si76 1.82", "H102": "F123 1.01", "F123": "H102 1.01", "H124": "N100 1.04", "F125": "H126 0.98", "H126": "F125 0.98"}, "bader_charges_e": {"N100": -1.6, "H102": 0.71, "F123": -0.81, "H124": 0.55, "F125": -0.81, "H126": 0.76, "sum over the atoms from the gas": -0.31}, "gap_eV": {"r²SCAN+rVV10": 5.53, "HSE06-D3(BJ)": 6.27}, "dipole_e_Å": 0.53, "other_bonds_since_the_reactants": "O78–Si81, N98–H122, N100–H124 and H102–F123 formed, and O78–H122 and N98–H102 parted"}, {"state": "the path's start", "is": "a minimum", "energy_eV": -0.87, "lengths_Å": {"Si81–F123": 4.45, "F125–H124": 1.65, "O85–H126": 2.75, "F123–H124": 0.94, "F125–H126": 0.98, "Si81–O85": 1.6}}, {"state": "saddle 1", "is": "a saddle", "energy_eV": 0.11, "lengths_Å": {"Si81–F123": 1.9, "F125–H124": 1.19, "O85–H126": 1.23, "F123–H124": 1.1, "F125–H126": 1.15, "Si81–O85": 1.72}, "angles_deg": {"H124–F123–Si81": 107, "O85–Si81–F123": 85, "F123–H124–F125": 155, "H126–F125–H124": 84, "F125–H126–O85": 161, "Si81–O85–H126": 106}, "imaginary_wavenumber_per_cm": 711, "stiff_vibrations_per_cm": [1387, 1784, 1988], "bonded_neighbours_Å": {"Si81": "F121 1.58, F119 1.59, F118 1.62, F123 1.90, O85 1.72", "O85": "H126 1.23, Si81 1.72, Si61 1.72", "F123": "H124 1.10, Si81 1.90", "H124": "F123 1.10, F125 1.19", "F125": "H126 1.15, H124 1.19", "H126": "F125 1.15, O85 1.23"}, "bader_charges_e": {"Si81": 3.29, "O85": -1.56, "F123": -0.81, "H124": 0.75, "F125": -0.75, "H126": 0.7}, "gap_eV": {"r²SCAN+rVV10": 5.15, "HSE06-D3(BJ)": 5.85}, "dipole_e_Å": 0.83}, {"state": "intermediate 1", "is": "a minimum", "energy_eV": -0.54, "lengths_Å": {"Si81–F123": 1.68, "F125–H124": 0.94, "O85–H126": 0.99, "F123–H124": 1.62, "F125–H126": 3.68, "Si81–O85": 1.8}}, {"state": "intermediate 2", "is": "a minimum", "energy_eV": -0.58, "lengths_Å": {"Si81–F123": 1.61, "F125–H124": 0.93, "O85–H126": 0.98, "F123–H124": 1.82, "F125–H126": 3.52, "Si81–O85": 2.08}}, {"state": "saddle 2", "is": "a saddle", "energy_eV": -0.57, "lengths_Å": {"Si81–F123": 1.6, "F125–H124": 0.93, "O85–H126": 0.97, "F123–H124": 2.0, "F125–H126": 3.1, "Si81–O85": 2.12}, "angles_deg": {"H124–F123–Si81": 110, "O85–Si81–F123": 79, "F123–H124–F125": 135, "H126–F125–H124": 55, "F125–H126–O85": 106, "Si81–O85–H126": 109}, "stiff_vibrations_per_cm": [3613, 3914], "bonded_neighbours_Å": {"Si81": "F119 1.58, F118 1.59, F121 1.60, F123 1.60, O85 2.12", "O85": "H126 0.97, Si61 1.68, Si81 2.12", "F123": "Si81 1.60", "H124": "F125 0.93", "F125": "H124 0.93", "H126": "O85 0.97"}, "bader_charges_e": {"Si81": 3.29, "O85": -1.51, "F123": -0.84, "H124": 0.79, "F125": -0.81, "H126": 0.71}, "gap_eV": {"r²SCAN+rVV10": 5.14, "HSE06-D3(BJ)": 5.9}, "dipole_e_Å": 0.61}, {"state": "the path's end", "is": "a minimum", "energy_eV": -1.06, "lengths_Å": {"Si81–F123": 1.55, "F125–H124": 0.99, "O85–H126": 0.98, "F123–H124": 3.51, "F125–H126": 1.9, "Si81–O85": 2.95}, "stiff_vibrations_per_cm": [2655, 3562], "bonded_neighbours_Å": {"Si81": "F123 1.55, F119 1.56, F118 1.57, F121 1.57", "O85": "H126 0.98, Si61 1.63", "F123": "Si81 1.55", "H124": "F125 0.99", "F125": "H124 0.99", "H126": "O85 0.98"}, "bader_charges_e": {"Si81": 3.29, "O85": -1.49, "F123": -0.82, "H124": 0.74, "F125": -0.83, "H126": 0.7}, "gap_eV": {"r²SCAN+rVV10": 5.03, "HSE06-D3(BJ)": 5.71}, "dipole_e_Å": 0.9}, {"state": "the surface after the step", "is": "a minimum", "lengths_Å": {"O85–H126": 0.96}, "stiff_vibrations_per_cm": [3771], "bonded_neighbours_Å": {"O85": "H126 0.96, Si61 1.63", "H126": "O85 0.96"}, "bader_charges_e": {"O85": -1.49, "H126": 0.69}, "gap_eV": {"r²SCAN+rVV10": 5.14, "HSE06-D3(BJ)": 5.79}, "band_edges_from_the_vacuum_eV": {"r²SCAN+rVV10": {"highest_filled": -5.72, "lowest_empty": -0.59}, "HSE06-D3(BJ)": {"highest_filled": -6.48, "lowest_empty": -0.69}}, "dipole_e_Å": 1.14}, {"state": "the first leaving gas", "is": "a molecule of HF", "lengths_Å": {"F125–H124": 0.92}, "stiff_vibrations_per_cm": [4054], "bonded_neighbours_Å": {"H124": "F125 0.92", "F125": "H124 0.92"}, "bader_charges_e": {"H124": 0.76, "F125": -0.76}, "homo_lumo_gap_eV": {"r²SCAN+rVV10": 9.72, "HSE06-D3(BJ)": 10.72}}, {"state": "the second leaving gas", "is": "a molecule of SiF₄", "lengths_Å": {"Si81–F123": 1.56}, "bonded_neighbours_Å": {"Si81": "F121 1.56, F119 1.56, F118 1.56, F123 1.56", "F123": "Si81 1.56"}, "bader_charges_e": {"Si81": 3.3, "F123": -0.82}, "homo_lumo_gap_eV": {"r²SCAN+rVV10": 10.5, "HSE06-D3(BJ)": 11.51}}]}, "structures": {"about": "Positions in Å of the reacting groups and the atoms that hold them, with the vacuum along +z. The minima and saddles are r²SCAN+rVV10's. The slab is periodic in its plane, so two bonded atoms may be printed a cell apart.", "the path's start": "Si61 7.50 14.05 11.81; Si81 6.12 13.55 14.42; O85 6.55 13.28 12.90; F118 5.32 14.91 14.49; F119 7.36 13.78 15.36; F121 5.18 12.46 15.00; F123 6.64 9.57 16.34; H124 6.90 10.21 15.70; F125 7.44 11.21 14.51; H126 7.41 10.78 13.63", "saddle 1": "Si61 7.61 14.05 11.78; Si81 6.10 13.39 14.49; O85 6.98 13.08 13.05; F118 5.48 14.80 13.98; F119 7.06 13.98 15.60; F121 4.71 12.79 14.96; F123 6.71 11.68 15.03; H124 7.76 11.60 14.71; F125 8.72 11.87 14.06; H126 7.96 12.42 13.39", "saddle 2": "Si61 7.62 14.01 11.77; Si81 6.36 13.56 14.93; O85 6.81 13.08 12.91; F118 5.28 14.49 14.22; F119 7.81 14.19 14.96; F121 5.92 13.82 16.44; F123 6.24 11.97 14.96; H124 8.07 11.16 15.10; F125 8.93 11.48 15.19; H126 7.00 12.13 12.84", "the path's end": "Si61 7.58 13.89 11.80; Si81 5.48 13.60 15.47; O85 6.75 12.99 12.87; F118 4.94 14.69 14.47; F119 6.99 13.89 15.72; F121 4.72 13.84 16.82; F123 5.20 12.14 15.03; H124 8.25 10.44 14.74; F125 8.11 11.43 14.80; H126 7.26 12.32 13.36"}, "notes_on_the_results": {"doubts": ["Its top sheet keeps the crystal's tilts. In r²SCAN+rVV10 another pattern of tilts is lower, by 9 meV for each NH₂.", "The path's start lies 0.84 eV above the adsorbed complex. No path up to it was converged, so a higher saddle may lie there.", "By the adsorbed complex, O78–H122 and N98–H102 parted too. The equation doesn't show that, and the energies include it.", "Another proposed path, which might be lower, came to nothing in DFT. The path has a hump, at which no saddle was found."]}, "run_times": ["search for the lowest product with the learned potential PET-MAD and D3(BJ), 4 runs (120 to 126 atoms): 204 to 725 s each on 16 vCPUs (AMD EPYC).", "relaxations with the learned potential PET-MAD and D3(BJ) (122 atoms): 343 s on 8 vCPUs (AMD EPYC).", "search for the step's paths with the learned potential PET-MAD and D3(BJ) (126 atoms): 5,742 s on 16 vCPUs (AMD EPYC).", "starts for a second search with the learned potential PET-MAD and D3(BJ) (126 atoms): 470 s on 8 vCPUs (Intel Xeon).", "searches for saddles and their ends with a learned potential, and not DFT (126 atoms): 79 s on one shared H100.", "single points on a second search's paths with the learned potential PET-MAD and D3(BJ) (126 atoms): 83 s on 4 vCPUs (Intel Xeon).", "first guesses at the step's saddles with the learned potential PET-MAD and D3(BJ) (124 atoms): 470 s on 16 vCPUs (AMD EPYC).", "relaxations with a learned potential, and not DFT (119 atoms): 14 s on one shared H100.", "checks of the proposed structures with the learned potential PET-MAD and D3(BJ) (124 atoms): 52 s on 8 vCPUs (AMD EPYC).", "search for adsorbed complexes with the learned potential PET-MAD and D3(BJ), 3 runs (126 atoms): 754 to 1,048 s each on 16 vCPUs (AMD EPYC).", "single points of a molecule or a capped cluster in HSE06-D3(BJ), ωB97M-V, r²SCAN+rVV10, in a triple-zeta basis, in PySCF, 5 runs (27 to 31 atoms): 247 to 389 s each on 16 vCPUs (AMD EPYC, Intel Xeon).", "single points of a molecule or a capped cluster in HSE06-D3(BJ), ωB97M-V, r²SCAN+rVV10, in a triple-zeta basis, in PySCF, 4 runs (2 to 24 atoms): 7 to 270 s each on 8 vCPUs (AMD EPYC, Intel Xeon)."]}